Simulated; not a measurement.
{"formula": "MnAu8Al2", "space_group": "P-1", "property": "Mössbauer parameters", "of": {"nucleus": "197Au"}, "method": {"name": "r²SCAN", "program": "dft", "known_error": "Those of linear gold(I) were 11 to 38% too small, and those of square-planar gold(III) up to 1.9 mm/s off, most of all where the measured one is near zero. These runs use the DFT code's usual PAW data, as the ground state did."}, "notes": ["The hyperfine field rests on the calculated magnetic order, leaves out its orbital and dipolar parts, which can be as large, and isn't given as a value. It has hardly been tested at this nucleus, and may be several times off.", "Spin–orbit coupling is left out, which can move the gradients at and beside Au. In our tests it moved some heavy elements' by next to nothing, and Bi's in Bi₂Se₃ by over half.", "The gradients are those of the magnetic state, whose order, uneven filling of the orbitals or slight distortion can give a site a gradient or an asymmetry that the structure's symmetry forbids.", "Where the asymmetry is near 1, the signs and Vzz's axis say little.", "The remaining notes are on the crystal's structure and ground state.", "r²SCAN can give a metal moments that are too large, or that the real one lacks, and can choose the wrong order."], "caution": "The crystal's structure or ground state is in some doubt; see the notes after the results.", "structure": {"cell": {"a": 4.869, "b": 6.018, "c": 7.426, "alpha": 108.91, "beta": 106.73, "gamma": 97.99}, "sites": [["Mn", "1a", 0, 0, 0], ["Au", "2i", 0.1813, 0.9608, 0.3788], ["Au", "2i", 0.2154, 0.447, 0.3392], ["Au", "2i", 0.2956, 0.6431, 0.0429], ["Au", "2i", 0.3723, 0.8608, 0.7642], ["Al", "2i", 0.2637, 0.3762, 0.679]], "relaxed_in": "r²SCAN", "starting_structure": "a calculated one from the Alexandria database"}, "values": {"sites": {"Au1": {"isomer_shift_mm_per_s": null, "quadrupole_splitting_mm_per_s": -1.83, "Vzz_1e21_V_per_m2": -15.2, "asymmetry": 0.93, "Vzz_axis": "towards a neighbouring Au", "contact_hyperfine_field_T": null}, "Au2": {"isomer_shift_mm_per_s": null, "quadrupole_splitting_mm_per_s": 1.15, "Vzz_1e21_V_per_m2": 9.63, "asymmetry": 0.89, "Vzz_axis": "at 61° to its shortest bond (to Al)", "contact_hyperfine_field_T": null}, "Au3": {"isomer_shift_mm_per_s": null, "quadrupole_splitting_mm_per_s": 0.85, "Vzz_1e21_V_per_m2": 7.82, "asymmetry": 0.4, "Vzz_axis": "at 46° to its shortest bond (to Al)", "contact_hyperfine_field_T": null}, "Au4": {"isomer_shift_mm_per_s": null, "quadrupole_splitting_mm_per_s": -1.14, "Vzz_1e21_V_per_m2": -10.1, "asymmetry": 0.64, "Vzz_axis": "at 52° to its shortest bond (to Al)", "contact_hyperfine_field_T": null}}}, "ground_state": {"method": "r²SCAN", "program": "dft", "energy_above_hull_meV_per_atom": 25, "magnetic_order": "ferromagnetic", "kind_of_order_is_decided_in_this_method": false}, "notes_on_the_results": {"notes": ["The parameters are for atoms at rest. Velocities are for the γ ray of 77.3 keV. The splitting has the sign of eQVzz, for the ground level's tabulated quadrupole moment Q of +547 mb (Stone, IAEA, INDC(NDS)-0833, 2021). A site's number counts its element's sites in the structure's order.", "At Au1 the isomer shift comes out as +2.03 mm/s.", "At Au1 the calculation gives a contact hyperfine field of −42.3 T, counted as positive along the crystal's net spin moment.", "At Au2 the isomer shift comes out as +1.80 mm/s.", "At Au2 the calculation gives a contact hyperfine field of −39.4 T, counted as positive along the crystal's net spin moment.", "At Au3 the isomer shift comes out as +1.85 mm/s.", "At Au3 the calculation gives a contact hyperfine field of −11.7 T, counted as positive along the crystal's net spin moment.", "At Au4 the isomer shift comes out as +0.37 mm/s.", "At Au4 the calculation gives a contact hyperfine field of −62.9 T, counted as positive along the crystal's net spin moment.", "By Löwdin's projections in the DFT code, Au1's d orbitals hold 9.69 electrons, and dxy + dx²−y² − (dxz + dyz)/2 − dz² is +0.02, with z along the axis of Vzz; Au2's d orbitals hold 9.68 electrons, and dxy + dx²−y² − (dxz + dyz)/2 − dz² is −0.02, with z along the axis of Vzz; Au4's d orbitals hold 9.74 electrons, and dxy + dx²−y² − (dxz + dyz)/2 − dz² is +0.03, with z along the axis of Vzz. These counts move charge from anions to cations, so they compare only between sites with like neighbours, and to about 0.03 electron. A positive imbalance makes Vzz more positive, but uneven p orbitals, which aren't counted, often outweigh it.", "The isomer shift is against a source in Pt, from the density at the nucleus by a straight line that is fitted to the measured shifts of 12 sites. It misses those by nearly a fifth of their range, so the shift isn't given as a value.", "The remaining notes are on the crystal's structure and ground state.", "The magnetic order is undecided, since the lowest states are too close to rank with confidence."]}, "run_times": {"this_property": ["r²SCAN single point with electric field gradients (11 atoms, 1,134 k-points, spin-polarised): 6.5 min on 16 vCPUs (Intel Xeon).", "r²SCAN single point with electric field gradients on a coarser k-mesh as a check (11 atoms, 539 k-points, spin-polarised): 3.6 min on 16 vCPUs (Intel Xeon).", "r²SCAN single point (11 atoms, 560 k-points, spin-polarised): 2.2 min on 16 vCPUs (AMD EPYC).", "Together these used 3.3 vCPU-hours."]}}